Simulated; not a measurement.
{"formula": "YHfB4", "space_group": "P6/mmm", "property": "electric field gradients and quadrupole couplings", "method": {"name": "r²SCAN", "program": "dft", "known_error": "In our tests on 74 crystals, 83 quadrupole couplings of various elements lay typically 10% from the measured ones, and within 25% four times in five, though small ones can be far off."}, "notes": ["The gradients are for atoms at rest. Vzz is the tensor's principal value of largest size. A coupling is the size of eQVzz/h, for the isotope's tabulated quadrupole moment Q (Stone, IAEA, INDC(NDS)-0833, 2021).", "Spin–orbit coupling is left out, which can move the gradients at and beside Hf. In our tests it moved some heavy elements' by next to nothing, and Bi's in Bi₂Se₃ by over half."], "caution": "Some of these results are doubtful; see the notes after them.", "values": {"sites": {"Y": {"Vzz_1e21_V_per_m2": -0.91, "asymmetry": 0.0}, "Hf": {"Vzz_1e21_V_per_m2": 9.08, "asymmetry": 0.0, "isotope": "177Hf", "quadrupole_coupling_size_MHz": 740, "highest_NQR_line_MHz": 159}, "B": {"Vzz_1e21_V_per_m2": 0.21, "asymmetry": 0.0, "Vzz_axis": "along c", "isotope": "11B", "quadrupole_coupling_size_MHz": 0.21, "highest_NQR_line_MHz": 0.105}}}, "structure": {"cell": {"a": 3.2, "c": 7.385}, "sites": [["Y", "1a", 0, 0, 0], ["Hf", "1b", 0, 0, 0.5], ["B", "4h", "1/3", "2/3", 0.2684]], "relaxed_in": "r²SCAN", "starting_structure": "a calculated one from the Open Quantum Materials Database"}, "ground_state": {"method": "r²SCAN", "program": "dft", "energy_above_hull_meV_per_atom": 0, "magnetic_order": "none"}, "notes_on_the_results": {"notes": ["By Löwdin's projections, B's p orbital along the axis of Vzz holds 0.90 electrons, and the two across it 0.84 each on average. These counts move charge from anions to cations, so they compare only between sites with like neighbours, and to about 0.03 electron. In our tests an imbalance of under 0.2 electron followed the gradient poorly.", "At Y and Hf, a coarser mesh of k-points may change the gradient by up to a quarter, or by 0.04 × 10²¹ V/m² where it is small."]}, "run_times": {"this_property": ["r²SCAN single point with electric field gradients, 2 runs (6 atoms): 9 s (3,600 k-points) and 13 s (7,436 k-points) on 4 vCPUs (AMD EPYC).", "r²SCAN single point (6 atoms, 1,792 k-points): 8 s on 4 vCPUs (AMD EPYC).", "Together these used 2.0 vCPU-minutes."]}}